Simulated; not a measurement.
{"formula": "AgPt2O6", "space_group": "P-31m", "property": "band gap", "method": {"name": "HSE06, without phonons or spin–orbit coupling", "program": "dft", "known_error": "In our tests HSE06 left no gap in two magnets that are measured to have one of about 1 eV or more."}, "notes": ["The calculation keeps the crystal's symmetry, so it could miss a gap that needs orbitals or charges to order, or atoms to pair.", "The remaining notes are on the crystal's structure and ground state.", "Without a U, r²SCAN can turn an insulating oxide or halide with moments into a metal.", "r²SCAN can give a metal moments that are too large, or that the real one lacks, and can choose the wrong order."], "structure": {"cell": {"a": 5.216, "c": 4.495}, "sites": [["Ag", "1a", 0, 0, 0], ["Pt", "2d", "1/3", "2/3", 0.5], ["O", "6k", 0.367, 0, 0.2613]], "relaxed_in": "r²SCAN", "starting_structure": "a calculated one from the Alexandria database"}, "values": {"band_gap_eV": 0.0}, "ground_state": {"method": "r²SCAN", "program": "dft", "energy_above_hull_meV_per_atom": 107, "band_gap_eV": 0.0, "band_gap_with_spin_orbit_eV": 0.0, "magnetic_order": "antiferromagnetic"}, "run_times": {"this_property": ["HSE06 single point with band energies, 2 runs (18 atoms, 75 k-points, bands at 10 k-points, spin-polarised): 92 to 94 s each on 16 vCPUs (AMD EPYC).", "PBEsol+U single point, 6 runs (18 atoms, 18 k-points, spin-polarised): 6 to 8 s each on 4 vCPUs (AMD EPYC), summing to 44 s.", "PBEsol+U search for the lowest filling of the orbitals (18 atoms, 18 k-points, spin-polarised, light settings): 4 s on 4 vCPUs (AMD EPYC).", "Together these used 53 vCPU-minutes."]}}